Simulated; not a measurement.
{"formula": "TaNbO4", "space_group": "I4_1md", "property": "electric field gradients and quadrupole couplings", "method": {"name": "r²SCAN", "program": "dft", "known_error": "In our tests on 74 crystals, 83 quadrupole couplings of various elements lay typically 10% from the measured ones, and within 25% four times in five, though small ones can be far off."}, "notes": ["The gradients are for atoms at rest. Vzz is the tensor's principal value of largest size. A coupling is the size of eQVzz/h, for the isotope's tabulated quadrupole moment Q (Stone, IAEA, INDC(NDS)-0833, 2021). A site's number counts its element's sites in the structure's order.", "Spin–orbit coupling is left out, which can move the gradients at and beside Ta. In our tests it moved some heavy elements' by next to nothing, and Bi's in Bi₂Se₃ by over half."], "caution": "The crystal's structure or ground state is in some doubt; see the notes after the results.", "values": {"sites": {"Ta": {"Vzz_1e21_V_per_m2": 9.21, "asymmetry": 0.44, "isotope": "181Ta", "quadrupole_coupling_size_MHz": 706, "highest_NQR_line_MHz": 148}, "Nb": {"Vzz_1e21_V_per_m2": -2.05, "asymmetry": 0.42, "Vzz_axis": "along c", "isotope": "93Nb", "quadrupole_coupling_size_MHz": 15.8, "highest_NQR_line_MHz": 2.6}, "O1": {"Vzz_1e21_V_per_m2": -2.59, "asymmetry": 0.76, "isotope": "17O", "quadrupole_coupling_size_MHz": 1.6, "highest_NQR_line_MHz": 0.442}, "O2": {"Vzz_1e21_V_per_m2": 1.98, "asymmetry": 0.56, "isotope": "17O", "quadrupole_coupling_size_MHz": 1.23, "highest_NQR_line_MHz": 0.35}}}, "structure": {"cell": {"a": 6.912, "c": 5.933}, "sites": [["Ta", "4a", 0, 0, 0], ["Nb", "4a", 0, 0, 0.4636], ["O", "8b", 0, 0.2107, 0.7367], ["O", "8b", 0, 0.2198, 0.2127]], "relaxed_in": "r²SCAN", "starting_structure": "a guess, made by putting other elements into another crystal's structure, and relaxing or resizing it with learned potentials"}, "ground_state": {"method": "r²SCAN", "program": "dft", "energy_above_hull_meV_per_atom": 81, "magnetic_order": "none"}, "notes_on_the_results": {"notes": ["By Löwdin's projections, Nb's d orbitals hold 3.32 electrons, and dxy + dx²−y² − (dxz + dyz)/2 − dz² is −0.41, with z along the axis of Vzz. These counts move charge from anions to cations, so they compare only between sites with like neighbours, and to about 0.03 electron. A positive imbalance makes Vzz more positive, but uneven p orbitals, which aren't counted, often outweigh it.", "The remaining notes are on the crystal's structure and ground state.", "Another structure of this formula, one from OQMD in space group C2/m, lies 24 meV per atom below the crystal.", "In r²SCAN, a gap as narrow as this crystal's is often half the real one, or less."]}, "run_times": {"this_property": ["r²SCAN single point with electric field gradients (12 atoms, 256 k-points): 14 s on 4 vCPUs (AMD EPYC).", "r²SCAN single point (12 atoms, 256 k-points): 16 s on 4 vCPUs (AMD EPYC).", "Together these used 2.0 vCPU-minutes."]}}